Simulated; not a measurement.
{"fragment": "OH", "formula": "HO", "covered_by": "O*, 10 in the cell, or 9.7 a nm²", "face": "Ir(111)", "about": "Part of a network of reactions for the thermal atomic layer deposition of Ir on itself. The slab was cut from the crystal at rev-vdW-DF2's lattice (a = 3.859 Å), and is 11.1 Å thick, with its lowest 67% of atoms held. In rev-vdW-DF2's tests of this slab with Cl, CO and an adatom, a finer k-mesh than the energies' moved an energy of adsorption by up to 0.02 eV (1.0%), a wider cell (where the site was the same) by 0.05 eV (2.3%), and more held layers by 0.06 eV (2.9%), where the percentages are of those energies' mean size.", "method": "Plane-wave PAW DFT in our DFT code. rev-vdW-DF2 made the structures and vibrations, from starts that learned potentials proposed, and r²SCAN+rVV10, optB88-vdW and RPBE are single points on those structures. optB88-vdW is close kin to rev-vdW-DF2, so their agreement shows little. RPBE has no dispersion, so it binds large fragments too weakly, to the slab and to each other. A star marks what is adsorbed. Energies are electronic, with no zero-point energy unless they say so. PET-MAD ran with D3 dispersion. The slab is Ir96, with its lowest 64 atoms held, in a cell of 1.03 nm² by 27.5 Å, with a dipole correction. Its k-mesh is 2×2 shifted for structures and 3×3 shifted for energies, which are extrapolated from a Gaussian smearing of 0.2 eV. Each energy had a search for lower electronic states. rev-vdW-DF2's also tested for a magnet, and the other methods have spin only where it found one. In a bond or a structure the slab's atoms are marked (s) and the layer's (l), and z is from the slab's highest atom under the layer alone. Atoms count as bonded within 1.22 times the sum of their covalent radii plus 0.1 Å, and hollows of different stacking aren't told apart. Wavenumbers are with the slab held still, so by the reduced mass the stretch of a bond to one of its atoms is too low, by up to about half where that atom is much the lighter. The layer is held still too, so the stretch of a heavy atom's bond to one of its light atoms can be several times too low. The layer's copies are spectators, and whatever the equation names is added to them. Every structure has that same count, which stay whole on the slab but are arranged anew, and its energy is taken against the layer alone, as its own search arranged it, which needn't be the lowest way. What is added can squeeze the spectators into the rest of a small cell, which can cost more than on a wide face at this coverage. Only a metal atom that is added, bare or in a complex, may bond to spectators, and not if one of its ligands is their like. Any other bond to one counts as another species, and so as another step. Whether such a layer would form, or last at a process's temperature, isn't tested here.", "the_layer_alone_in_rev-vdW-DF2": {"copies_by_their_bonds": {"O to 3 Ir": 10}}, "known_errors": ["Against 9 binding energies of H, O and small molecules on Ru, Rh and Ir, derived from measurements, the mean absolute error was 0.33 eV (29% of the mean size) in rev-vdW-DF2, 0.49 (43%) in r²SCAN+rVV10, 0.33 (29%) in optB88-vdW and 0.29 (25%) in RPBE. In rev-vdW-DF2, all of them were too strong. RPBE's error is mostly that of NH₃ and two alkanes, which it binds too weakly or not at all. In rev-vdW-DF2, 7 differences between them of over 0.2 eV (0.61 on average) were 25% off, and 100% had the right sign. So rev-vdW-DF2 missed our pass mark (0.2 eV and 25%, with differences under 50% off and 85% right in sign). Trends between faces are barely tested. No measured case had a halogen, a precursor or a large ligand, or was on Mo or a compound.", "That check is of clean faces. Among spectators only two values were checked, water's binding among O on Ru and CO's barrier to burning among O on Rh (with 0.44 of a layer, against the measured 0.5), and the mean absolute error was 0.18 eV (20% of the mean size) in rev-vdW-DF2, 0.33 (37%) in r²SCAN+rVV10, 0.18 (21%) in optB88-vdW and 0.27 (30%) in RPBE. These are too few for a pass.", "A lower arrangement may exist. A fragment that is no step's reactant has seldom had such a start.", "Of 161 random states and tops on covered faces, a search twice as long from another seed found one lower by over 0.1 eV for 29 (18%), by 1.12 eV at most, and only a higher one for 25. It found one for 1 of the 2 that had none.", "In 14 random cases with no spin in the narrower cells, VASP's r²SCAN+rVV10 gave the saddles' heights over their two ends within 0.008 eV of this program's on average (1.0% of their mean size), and 0.04 eV at worst."], "search": "The learned potential PET-MAD relaxed 56 starts, and then 32 changes to the lowest. Some were set aside, as it bonded to a spectator (4 starts). Another learned potential relaxed the lowest again. DFT relaxed 5 of the proposed structures.", "reaction": "H2O(g) → OH* + 0.5 H2(g)", "its_energy_eV": {"covered": {"rev-vdW-DF2": 0.7, "r²SCAN+rVV10": 0.61, "optB88-vdW": 0.68, "RPBE": 1.14, "range": "0.53 eV, 68% of their mean size (0.09 eV without RPBE)", "signs": "agree"}, "clean": {"rev-vdW-DF2": 0.2, "r²SCAN+rVV10": 0.1, "optB88-vdW": 0.18, "RPBE": 0.67}}, "rise_from_the_clean_face_eV": {"rev-vdW-DF2": 0.5, "r²SCAN+rVV10": 0.51, "optB88-vdW": 0.5, "RPBE": 0.46, "range": "0.05 eV, 10% of their mean size (0.01 eV without RPBE)", "signs": "agree"}, "in_rev-vdW-DF2": {"bonded": "O to 1 Ir", "bonded_on_the_clean_face": "O to 2 Ir", "bonds_to_the_slab_Å": {"O1–Ir(s)": [1.97]}, "own_bonds_Å": {"O1–H2": 0.98}, "bader_charge_e": -0.36, "bader_charges_e": {"O1": -0.91, "H2": 0.55}, "work_function_eV": {"the_layer_alone": 6.36, "with_it": 6.39}, "wavenumbers_cm-1": "124 168 202 529 924 3585", "to_the_nearest_spectators_Å": ["H2–O(l) 2.43", "O1–O(l) 3.09", "O1–O(l) 3.12"], "structure_Å": "O1 0.00 0.00 1.90; H2 0.81 0.41 2.26; Ir(s) 0.04 0.01 -0.08; O(l) 2.69 1.51 1.18; O(l) 0.12 -3.02 1.25; O(l) -2.59 1.61 1.25"}, "run_times": ["a search for a fragment's layers with the learned potential PET-MAD (114 atoms): 1,346 s on 16 vCPUs (AMD EPYC).", "anneals by molecular dynamics, and relaxations with a learned potential, and not DFT (106 atoms): 139 s on one shared H100.", "relaxations with a learned potential, and not DFT, 2 runs (106 to 108 atoms): 1 to 2 s each on one shared H100.", "rev-vdW-DF2 relaxation of a slab in our DFT code, 10 runs (106 to 108 atoms): 68 to 212 s each on 16 vCPUs (AMD EPYC, Intel Xeon).", "rev-vdW-DF2 single point on a slab in our DFT code, with a search for lower electronic states, 3 runs (106 to 108 atoms): 48 to 489 s each on 16 vCPUs (AMD EPYC).", "a search for a fragment's poses with the learned potential PET-MAD (98 atoms): 75 s on 16 vCPUs (AMD EPYC).", "a search for a fragment's poses among spectators with the learned potential PET-MAD (108 atoms): 222 s on 16 vCPUs (AMD EPYC).", "r²SCAN+rVV10 single point on a slab in our DFT code, with a search for lower electronic states, 2 runs (106 to 108 atoms): 225 to 240 s each on 16 vCPUs (AMD EPYC).", "optB88-vdW single point on a slab in our DFT code, with a search for lower electronic states, 2 runs (106 to 108 atoms): 71 to 89 s each on 16 vCPUs (AMD EPYC).", "RPBE single point on a slab in our DFT code, with a search for lower electronic states, 2 runs (106 to 108 atoms): 46 to 48 s each on 16 vCPUs (AMD EPYC).", "rev-vdW-DF2 force constants of an adsorbate by finite differences in our DFT code (108 atoms): 362 s on 16 vCPUs (AMD EPYC)."]}